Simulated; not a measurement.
{"property": "core-level binding energies and their shifts (XPS)", "surface": "bare Rh(111)", "species": "What this step leaves on the surface.", "step": "Dissociative adsorption, on bare Rh(111): NH₃ dissociates at a bond to H", "equation": "NH₃ → NH₂* + H*", "notation": "A star marks what is bound to the surface.", "molecules": ["NH₃, ammonia"], "structure_from": "r²SCAN+rVV10 in our DFT code relaxed it, after a search with a learned potential. In that functional the step's energy is -1.14 eV, where a negative one is downhill. That doesn't show that the step occurs, and the product may have lower forms.", "series": ["Core levels after a step on several surfaces: NH₃ dissociates at a bond to H, changing the surface", "Core levels after a step on bare Rh(111): HY dissociates at a bond to H, changing the molecule HY"], "slab": "The slab was cut from the bulk crystal, with 4 atomic layers. The lowest 2 are held at the bulk's places. Here its cell has 64 Rh, N and 3 H in all, on 0.99 nm², which makes 1.01 of the added species per nm².", "definition": "A binding energy is the energy that takes one electron out of that atom's core shell, with the other electrons relaxed and the nuclei held, as in the main line of an X-ray photoelectron spectrum (XPS). It counts from the Fermi level. For a shift from a gas, the clean face's work function is added. A shift is this line less the other, so that a positive one is a higher binding energy. Its initial-state part is the change in the depth of the shell's Kohn–Sham level without a hole, and its final-state part is the rest, which is negative where the hole is better screened. Satellites, multiplets and vibrations are left out.", "method": "Plane-wave PAW DFT in VASP 6.6.1, in r²SCAN, RPBE and PBEsol, all on that one structure, with a cutoff of 450 eV, real-space projectors, Gaussian smearing of 0.15 eV, a Γ-centred 3×3 mesh, and the Coulomb kernel cut off across the vacuum. The PAW files are Rh, N_GW and H. Each energy is the difference of two self-consistent total energies, with and without the hole (ΔSCF). The hole is spherical and has no spin, and the rest of the core is frozen. The runs have no spin. The electron goes to the Fermi level. Our own classical correction, for a charge and its mirror image with the calculated dipole, takes out the repulsion of the hole's periodic images. Charges are Bader's, from critic2, and count the hole's own. They're only a rough guide to a shift, since a hole makes its atom's basin swell, and the border between two atoms of one element moves easily. So a species' gain of Bader electrons overstates what the hole draws from the slab, most of all where its atom is bonded to the surface. A bond here is a distance within about 0.4 Å of the sum of two covalent radii.", "scale": "The calculation gives only differences, so each functional is made to match one measured line of each element, which no shift depends on: N 1s at 405.52 eV in NH3 gas (as given by Jana and Herbert, 2023); Rh 3d5/2 at 307.2 eV from the Fermi level in rhodium (as given by the X-Ray Data Booklet).", "known_errors": "Our lab check was on faces of metals, clean and with atoms or small molecules. r²SCAN missed 19 measured shifts of the substrate's own top atoms by 0.07 eV on average, or 20% of their mean size (RPBE by 0.06 eV and PBEsol by 0.06 eV), and by 0.1 at most, and had the right sign in 15 of the 15 of 0.2 eV or more. It missed 34 binding energies by 0.20 eV on average, or 0.05% (RPBE by 0.26 eV and PBEsol by 0.27 eV), and by 0.7 at most. In a change of those from one species or surface to another it missed by 0.29 eV, or 23% of the changes' mean size. That met our own marks. On the molecules by which we chose the PAW files, r²SCAN's shifts differed on average from those of all-electron PySCF, whose whole core relaxes, by 0.04 eV for N (1%; 8 molecules; 0.02 eV in the final-state part alone). No all-electron calculation has tested the frozen core of Rh. In tests on Al, Cu or Ru, a line moved by 0.02 eV on average and 0.07 at most with the holes twice as far apart, at the same coverage (6 holes, in PBEsol); by 0.01 eV on average and 0.02 at most with a finer k-mesh (6 holes, in PBEsol); by 0.04 eV on average and 0.14 at most with a cutoff of 600 eV and exact projectors (6 holes, in r²SCAN). At the top of a tall species the holes' distance moved one by 0.11 eV. No thicker slab of a metal was tested. No shift of a surface species from a free molecule was checked against measurements, and such a one also has the error of the face's vacuum level. The lines are for this coverage, and include the field of the species in the other cells. In three PBEsol tests outside metals, a quarter of the coverage moved a line by 0.14 to 0.37 eV, or 14 to 27% of the species' change to the vacuum level. A line also depends on its structure: bonds 0.02 Å shorter moved one molecule's Hf 4f by 0.22 eV.", "substrate": {"about": "Its own lines are of a hole in a supercell of 64 atoms of the bulk crystal, at the slab's calculated lattice. The scales' crystals have lattices of their own, so even a pure metal's line can differ a little from the one that sets its scale.", "binding_energy_eV": {"Rh 3d5/2": {"r²SCAN": 307.22, "RPBE": 307.22, "PBEsol": 307.22}}, "clean_face's_work_function_eV": {"r²SCAN": 5.14, "RPBE": 4.97, "PBEsol": 5.29}, "work_function_with_the_species_in_r²SCAN_eV": 4.67}, "lines": [{"line": "N 1s", "atom": "N1", "which_is": "N in NH2, bonded to 2 H, and to 2 Rh of the surface", "atoms_like_it_with_itself": 1, "bond_lengths_ang": {"H": [1.02, 1.02], "surface Rh": [2.04, 2.06]}, "height_over_the_clean_face's_outermost_heavy_atom_ang": 1.7, "binding_energy_eV": {"r²SCAN": 398.05, "RPBE": 398.12, "PBEsol": 398.2}, "shifts": [{"from": "free NH3's N bonded to 3 H", "eV": {"r²SCAN": -2.33, "RPBE": -2.43, "PBEsol": -2.03}, "initial-state_part_in_r²SCAN_eV": 2.5, "final-state_part_in_r²SCAN_eV": -4.83}], "in_r²SCAN": {"bader_charge_without_and_with_the_hole_e": [-1.07, -1.23], "species'_gain_of_bader_electrons_with_the_hole": 0.68, "correction_for_the_hole's_images_already_included_eV": -0.01}}, {"line": "Rh 3d5/2", "atom": "Rh2", "which_is": "surface Rh bonded to H and 9 Rh, and to N of the species", "atoms_like_it_with_itself": 1, "bond_lengths_ang": {"H": [1.83], "Rh": "2.63 to 2.79", "species N": [2.06]}, "height_over_the_clean_face's_outermost_heavy_atom_ang": 0.2, "binding_energy_eV": {"r²SCAN": 307.22, "RPBE": 307.19, "PBEsol": 307.17}, "shifts": [{"from": "the substrate's own line", "eV": {"r²SCAN": 0.0, "RPBE": -0.03, "PBEsol": -0.05}, "initial-state_part_in_r²SCAN_eV": -0.16, "final-state_part_in_r²SCAN_eV": 0.16}], "in_r²SCAN": {"bader_charge_without_and_with_the_hole_e": [0.18, 0.04], "correction_for_the_hole's_images_already_included_eV": 0.0}}, {"line": "Rh 3d5/2", "atom": "Rh3", "which_is": "surface Rh bonded to H and 9 Rh", "atoms_like_it_with_itself": 2, "bond_lengths_ang": {"H": [1.86], "Rh": "2.63 to 2.77"}, "height_over_the_clean_face's_outermost_heavy_atom_ang": 0.0, "binding_energy_eV": {"r²SCAN": 306.77, "RPBE": 306.77, "PBEsol": 306.76}, "shifts": [{"from": "the substrate's own line", "eV": {"r²SCAN": -0.45, "RPBE": -0.45, "PBEsol": -0.46}, "initial-state_part_in_r²SCAN_eV": -0.49, "final-state_part_in_r²SCAN_eV": 0.04}], "in_r²SCAN": {"bader_charge_without_and_with_the_hole_e": [-0.01, -0.13], "correction_for_the_hole's_images_already_included_eV": 0.0}}, {"line": "Rh 3d5/2", "atom": "Rh4", "which_is": "surface Rh bonded to 9 Rh, and to N of the species", "atoms_like_it_with_itself": 1, "bond_lengths_ang": {"Rh": "2.63 to 2.74", "species N": [2.04]}, "height_over_the_clean_face's_outermost_heavy_atom_ang": 0.1, "binding_energy_eV": {"r²SCAN": 307.23, "RPBE": 307.2, "PBEsol": 307.19}, "shifts": [{"from": "the substrate's own line", "eV": {"r²SCAN": 0.01, "RPBE": -0.02, "PBEsol": -0.03}, "initial-state_part_in_r²SCAN_eV": -0.14, "final-state_part_in_r²SCAN_eV": 0.15}], "in_r²SCAN": {"bader_charge_without_and_with_the_hole_e": [0.13, 0.0], "correction_for_the_hole's_images_already_included_eV": 0.0}}], "agreement_of_the_functionals": {"shifts_whose_sign_they_agree_on": 2, "shifts_whose_sign_they_disagree_on": 0, "other_shifts_within_0.1_eV_of_zero_in_one_or_more": 2, "their_mean_span": "0.12 eV, or 18% of the shifts' mean size"}, "clean_face's_top_atoms'_binding_energies_in_r²SCAN_eV": ["Rh bonded to 9 Rh, 0.0 Å deep: 306.79", "Rh bonded to 12 Rh, 2.2 Å deep: 307.41"], "structure": {"about": "In Å, with z along the outward normal. The atoms with lines are numbered, and the rest of the species and the slab's nearest atoms follow.", "cell_ang": [[10.714, 0.0, 0.0], [-5.357, 9.279, 0.0], [0.0, 0.0, 19.0]], "atoms": ["N1 0.00 0.00 0.00", "Rh2 -0.64 -1.21 -1.55", "Rh3 -3.40 -1.22 -1.67", "Rh4 0.66 1.07 -1.60", "H 0.72 -0.39 0.60", "H -0.72 0.41 0.59", "H -2.04 -2.02 -0.69", "Rh -6.03 -1.23 -1.70", "Rh -4.70 -0.46 -3.86", "Rh -4.71 1.09 -1.70", "Rh -3.36 -2.78 -3.85", "Rh 1.98 3.40 -1.69", "Rh -4.71 -3.56 -1.69", "Rh 3.34 1.09 -1.70", "Rh -2.02 -0.46 -3.85", "Rh 2.05 -1.27 -1.72", "Rh 1.98 1.85 -3.83", "Rh 0.67 -3.57 -1.70", "Rh -2.07 1.13 -1.73", "Rh -0.69 3.41 -1.70", "Rh -2.02 -3.57 -1.67", "Rh 0.65 -0.46 -3.86", "Rh -0.68 1.85 -3.85", "Rh -0.69 -2.76 -3.82"]}, "run_times": ["the ground state of a slab in VASP, in PBEsol and then RPBE and then r²SCAN (68 atoms): 1,924 s on 16 vCPUs (AMD EPYC).", "a core hole of a slab in VASP, in PBEsol and then RPBE and then r²SCAN, 4 runs (68 atoms): 1,631 to 2,340 s each on 16 vCPUs (AMD EPYC, Intel Xeon)."]}